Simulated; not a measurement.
{"formula": "Ca3YSe4", "space_group": "Cmmm", "property": "surface energy and work function", "of": {"face": "(2 0 1)", "termination": "Ca3YSe4, with Ca3YSe4 at 2.92 Å beneath it as cut"}, "method": {"name": "r²SCAN+rVV10 on a slab", "program": "dft", "known_error": "In our r²SCAN tests, work functions were 0.2 eV too low on average and up to 0.7 (37 faces of 16 crystals), and five elements' mean surface energies within 21% of measurement; compounds' are untested."}, "notes": ["The surface stress is rough: in our test on one face of a metal, it went from 0.8 to 1.9 N/m with the mesh and the thickness.", "The cut breaks 8.8 Ca–Se (2.92 to 2.94 Å) and 2.9 Y–Se (2.90 Å) bonds per nm², for the two new faces together.", "The slab is bare and stoichiometric. A learned potential (PET-OMat) chose its cut and starting positions, from which r²SCAN+rVV10 relaxed it. A reconstruction may have been missed, and no other thickness was tried."], "structure": {"cell": {"a": 8.283, "b": 11.691, "c": 4.126}, "sites": [["Ca", "2a", 0, 0, 0], ["Ca", "4f", 0.25, 0.25, 0.5], ["Y", "2b", 0.5, 0, 0], ["Se", "4h", 0.2536, 0, 0.5], ["Se", "4i", 0, 0.2527, 0]], "relaxed_in": "r²SCAN+rVV10", "starting_structure": "a calculated one from the Alexandria database", "slab": {"atoms": 32, "thickness_A": 11.7, "surface_cell": {"a": 8.27, "b": 8.27, "gamma": 90.0}}}, "values": {"surface_energy_J_per_m2": 0.62, "work_function_eV": 2.27, "tensile_surface_stress_averaged_over_directions_N_per_m": 1.0, "outer_atoms_move_out_from_slab_middle_A": {"Se": 0.09, "Y": -0.22, "Ca": -0.08}}, "ground_state": {"method": "r²SCAN+rVV10", "program": "dft", "energy_above_hull_meV_per_atom": 13, "magnetic_order": "none"}, "run_times": {"this_property": ["The learned potential PET-OMat, first guess at the structure, which DFT may not use (8 atoms): 10 s on 4 vCPUs (Intel Xeon).", "The learned potential PET-OMat, screening and relaxations of candidate slabs, 3 runs (at most 112 atoms): from 18 s (1 face) to 74 s (13 faces) on 16 vCPUs, summing to 2.0 min.", "r²SCAN+rVV10 relaxation in a fixed cell, 3 runs (cell with vacuum, 5 steps): from 36 s (24 atoms, 45 k-points) to 57 s (32 atoms, 30 k-points) on 16 vCPUs (AMD EPYC), summing to 2.2 min.", "r²SCAN+rVV10 single point, 6 runs: from 19 s (8 atoms, 1,127 k-points) to 49 s (32 atoms, 56 k-points, cell with vacuum) on 16 vCPUs (AMD EPYC), summing to 3.4 min.", "Together these used 2.0 vCPU-hours.", "These runs were for 3 cuts of its faces together."]}}